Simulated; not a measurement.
{"formula": "SrCa3Sn4O12", "space_group": "Pm", "property": "band gap", "method": {"name": "HSE06, without phonons or spin–orbit coupling, but for the values that name the coupling", "program": "dft", "known_error": "In our tests on 31 oxides and halides of Zn, Cd, Ga, In, Ge, Sn or Sb, HSE06's gap was nearly always narrower than the measured one, by 0.55 eV on average."}, "notes": ["The change that spin–orbit coupling makes to the gap is from HSE06 made self-consistent with it.", "Coordinates of k are in the reciprocal axes of the conventional cell."], "values": {"band_gap_eV": 3.98, "gap_type": "indirect", "valence_top_at": "zone-boundary point k = (0.5, 0, −0.5)", "conduction_bottom_at": "Γ", "least_direct_gap_eV": 4.09, "least_direct_gap_at": "Γ", "band_gap_with_spin_orbit_eV": 3.98, "least_direct_gap_with_spin_orbit_eV": 4.1}, "structure": {"cell": {"a": 5.567, "b": 7.949, "c": 5.7, "beta": 90.04}, "sites": [["Sr", "1a", -0.0007, 0, 0.0026], ["Ca", "1a", 0.474, 0, 0.4919], ["Ca", "1b", 0.5001, 0.5, 0.5897], ["Ca", "1b", 0.9777, 0.5, 0.0977], ["Sn", "2c", 0.4888, 0.2528, 0.0423], ["Sn", "2c", 0.9898, 0.252, 0.5448], ["O", "1a", 0.5668, 0, 0.0809], ["O", "1a", 0.8897, 0, 0.561], ["O", "1b", 0.0889, 0.5, 0.5109], ["O", "1b", 0.3877, 0.5, 1.0008], ["O", "2c", 0.1962, 0.2086, 0.2527], ["O", "2c", 0.2927, 0.1997, 0.7427], ["O", "2c", 0.6938, 0.305, 0.3367], ["O", "2c", 0.7903, 0.3024, 0.8414]], "relaxed_in": "r²SCAN", "starting_structure": "a calculated one from the Materials Project"}, "ground_state": {"method": "r²SCAN", "program": "dft", "energy_above_hull_meV_per_atom": 8, "band_gap_eV": 3.04, "band_gap_with_spin_orbit_eV": 3.05, "magnetic_order": "none"}, "run_times": {"this_property": ["HSE06 single point with band energies, 2 runs (20 atoms): 25 s (24 k-points, bands at 4 k-points) and 28 s (3×3×3 k-mesh, bands at 1 k-point) on 16 vCPUs (AMD EPYC).", "HSE06+SOC single point with band energies (20 atoms, 3×3×3 k-mesh, bands at 1 k-point): 1.9 min on 32 vCPUs (AMD EPYC).", "Together these used 75 vCPU-minutes."]}}